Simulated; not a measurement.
{"formula": "Fe2Si", "space_group": "Pnma", "property": "Bader charges", "method": {"name": "r²SCAN, with Bader's analysis of the density", "program": "our DFT code", "known_error": "In our tests on over 100 crystals, our DFT code's and VASP's mean charges of an element differed by 0.01 e in the median, and by about 0.3 e at most, in perchlorates, where our DFT code's match a calculation with all the electrons."}, "notes": ["Sites are numbered by element in the order of the structure's list, and are given only where an element's atoms differ by 0.05 e or more.", "A Bader charge is not an oxidation state: in a salt it's usually smaller, and in an alloy it also counts how the atoms share the space.", "Our own script averages the atoms' charges, and gives any maximum of the density on a bond between two like atoms of a non-metal or metalloid to those atoms.", "Electrons between the atoms, as in an electride, count as an atom's unless the density has a maximum there.", "The remaining notes are on the crystal's structure and ground state.", "r²SCAN puts the magnetic metals Cr, Fe and Co too low in energy beside many of their compounds, so one that has been made can seem unstable, most of all where that element is among its competing phases.", "r²SCAN can give a metal moments that are too large, or that the real one lacks, and can choose the wrong order."], "caution": "The crystal's structure or ground state is in some doubt; see the notes after the results.", "structure": {"cell": {"a": 4.88, "b": 4.018, "c": 6.983}, "sites": [["Fe", "4c", 0.0201, 0.25, 0.2587], ["Fe", "4c", 0.1874, 0.25, 0.5932], ["Si", "4c", 0.1918, 0.25, 0.9291]], "relaxed_in": "r²SCAN", "starting_structure": "a calculated one from the Alexandria database"}, "values": {"mean_charges_e": {"Fe": 0.06, "Si": -0.12}, "charges_of_unlike_sites_e": {"Fe1": 0.23, "Fe2": -0.11}, "mean_basin_volumes_Å3": {"Fe": 10.8, "Si": 12.7}}, "ground_state": {"method": "r²SCAN", "program": "our DFT code", "energy_above_hull_meV_per_atom": 52, "magnetic_order": "ferromagnetic"}, "notes_on_the_results": {"notes": ["The remaining notes are on the crystal's structure and ground state.", "Another structure of this formula, one from the Materials Project in space group P-3m1, lies 23 meV per atom below the crystal."]}, "run_times": {"this_property": ["Our DFT code, r²SCAN single point with Bader charges (12 atoms, 630 k-points, spin-polarised): 50 s on 16 vCPUs (Intel Xeon)."]}}